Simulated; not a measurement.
{"property": "binding energies and charge levels of a defect pair", "host": "SiGe, ordered as zinc blende (the real alloy is random)", "formula": "SiGe", "space_group": "F-43m", "defect": "B on a site of Ge next to P on a site of Ge", "symbol": "B_Ge–P_Ge", "method": "The defects' values and the gaps are calculated by DFT, and not measured. The main ones are the hybrid HSE06's, with r²SCAN's beside them where those were obtained. The program is the DFT code, a plane-wave PAW code, at 420 eV, with one mean-value k-point in each supercell. In every functional the cell is held at r²SCAN's lattice, and the host's sites and the distances between them are r²SCAN's. At each charge r²SCAN relaxed many starts in the small cell (sites, bonds made or broken, spins and random moves), and the best of those in the main cell. HSE06 then relaxed the best few at the charges that might be stable, with further starts where a carrier might settle on one atom. In the main cell the lowest states' energies add r²SCAN's change from that k-point to a 2×2×2 mesh. Charged cells have Kumagai and Oba's correction (Phys. Rev. B 89, 195205), by our own code, with the static permittivity. Band edges are the perfect crystal's in the same functional, a hybrid's from a coarse mesh plus r²SCAN's change to a fine one, and they aren't shifted to the measured gap. As a check of the size, r²SCAN's lowest structures were relaxed again in the large cell. There is no spin–orbit coupling, dispersion term or vibrational energy. Each run's spin is collinear and fixed. Open shells with no net spin were tried only on dangling bonds in a covalent crystal, or where some moments had turned over by themselves. Holes on separate anions were mostly tried only with parallel spins, so their net spin is undecided.", "known_error": "Against 60 measured levels of pairs, most of them in Si and none a deep one in an oxide, this method's HSE06 missed by 0.09 eV on average and by at most 0.42, so close levels or spins may be in the wrong order, and 14 of the 60 came out metastable or at or beyond a band's edge. Against 18 measured binding energies HSE06 missed by 0.21 eV on average and by at most 0.74, nearly always binding too strongly. Other functionals' values weren't checked against measurements. Levels in wide-gap oxides and nitrides are probably less sure, since they move with the share of exact exchange. The large cell moved about 95% of r²SCAN's levels and bindings by 0.09 eV or less, though it tends to move a layered host's further. Searching 61 defects again, with three times the random moves, found a lower state in HSE06 for 5 of them, by 0.2 to 0.5 eV, and at 7 of 183 stable charges.", "definitions": "The two parts are nearest neighbours of their kinds of site, and an interstitial lies beside its partner or on an atom beside it. A binding energy is the separate parts' energy less the pair's, so it's positive where they attract. At a fixed charge the parts share it in the cheapest way that their counted states allow, which may leave a hole (h⁺) or an electron (e⁻) to the crystal. At a given Fermi level each has its own stable charge, and electrons come and go at that level. A neutral defect is the lowest of its neutral state and its charged ones with their carriers given to the crystal, at the band's edge or self-trapped. Each charge has the lowest sites, shape and spin that were found for it, so a level may join states on unlike sites. Levels are thermodynamic. Stable charges, structures and unlabelled values are HSE06's. A level at or just beyond an edge is of a localised state, and may lie inside the real gap, above all where HSE06's is too narrow. Another functional's values are for the same charges, from its own valence band, and may lie outside its own gap. They're left out where no such state was obtained in it, or its lowest isn't counted. A state isn't counted if a carrier has over 30% of its weight spread on the far half of the atoms, so shallow, hydrogen-like levels are missing, and such a donor or acceptor shows as charged across the gap. Nor is one in which the host breaks down at an extreme charge, by joining its anions with more holes than the parts bring or by further atoms leaving their sites, though most that have a milder charge's shape do count, as do most pairs with v_O at +2. Such states weren't searched in full. A state's energy is its cell's less the perfect cell's, with its electrons exchanged at the valence band's top and no reservoir for its atoms. Its nearest atoms are in Å from its middle. An atom's moment is the spin in its share of the cell, which can be a neighbour's dangling bond's. A small v is a vacancy.", "notes_with_values_in_HSE06_unless_they_name_another_method": [], "band_gap_eV": {"HSE06": 1.1, "r2SCAN": 0.77}, "binding_energies": {"at_fixed_charge": [{"reaction": "B_Ge(-1) + P_Ge(+1) → B_Ge–P_Ge(0)", "binding_eV": {"HSE06": 0.27, "r2SCAN": 0.26, "r2SCAN_in_the_large_cell": 0.26}}], "by_fermi_level_in_HSE06": [{"fermi_level": "the valence band's top", "reaction": "B_Ge(-1) + P_Ge(+1) → B_Ge–P_Ge(0)", "binding_eV": {"HSE06": 0.27}}, {"fermi_level": "mid-gap", "reaction": "B_Ge(-1) + P_Ge(+1) → B_Ge–P_Ge(0)", "binding_eV": {"HSE06": 0.27}}, {"fermi_level": "the conduction band's bottom", "reaction": "B_Ge(-1) + P_Ge(+1) → B_Ge–P_Ge(0)", "binding_eV": {"HSE06": 0.27}}], "between_neutral_defects_in_HSE06": {"binding_eV": {"HSE06": 1.36}, "with_their_carriers_in_the_crystal": ["B_Ge(-1)", "P_Ge(+1)"]}, "further_apart_in_r2SCAN": {"charge": 0, "about": "Some pairings beyond nearest neighbours, on the nearest pair's kinds of site, each relaxed once at its spin, with no search. A negative energy means that it's bound more strongly.", "pairings": [{"sites_apart_Å": 5.55, "energy_above_the_nearest_pair_eV": {"r2SCAN": 0.04}}]}}, "stable_charges_in_HSE06": [0], "charge_transition_levels": [], "parts_alone": {"B_Ge": {"stable_charges_in_HSE06": [-1], "charge_transition_levels": []}, "P_Ge": {"stable_charges_in_HSE06": [1], "charge_transition_levels": []}}, "states": [{"method": "HSE06, with r²SCAN's change to the finer mesh in its energy", "charge": 0, "stable_for_fermi_levels_eV": [0.0, 1.1], "net_spin_μB": 0, "structure": "One B lies on a 4-fold site of Ge, with 4 Si at 2.08 to 2.10 Å. One P lies on a 4-fold site of Ge, with 4 Si at 2.34 to 2.42 Å. Those two atoms are 3.81 Å apart.", "energy_eV": {"HSE06": 7679.899}, "of_which_Kumagai_Oba_correction_eV": 0, "nearest_atoms": ["B 1.35 -0.01 1.35", "P -1.35 0.01 -1.35", "Si 0.16 -1.20 2.58", "Si 2.58 -1.20 0.16", "Si 0.14 1.20 0.14", "Si 2.55 1.22 2.55", "Si -2.74 -1.35 -0.05", "Si -0.05 -1.35 -2.74", "Si -2.73 1.35 -2.73"]}], "search": {"charges_tried": [-2, -1, 0, 1, 2], "r2SCAN_relaxations_in_the_small_cell": 215, "r2SCAN_relaxations_in_the_main_cell": 8, "HSE06_relaxations": 3}, "host_crystal": {"lattice": "relaxed in r²SCAN", "primitive_cell_Å": ["2.7725 -2.7725 0.0000", "-2.7725 0.0000 -2.7724", "2.7725 2.7725 0.0000"], "atoms_Å": ["Ge 2.7725 2.7725 0.0000", "Si 1.3863 -1.3863 -1.3862"], "static_permittivity_in_r2SCAN_xx_yy_zz": [13.0, 13.0, 13.0], "supercells": {"small": {"atoms": 64, "nearest_image_Å": 11.1}, "main": {"atoms": 216, "nearest_image_Å": 16.6, "matrix": [[3, 6, 3], [3, 0, 3], [3, 0, -3]], "k_point": [0.23, -0.23, -0.25]}, "large": {"atoms": 512, "nearest_image_Å": 22.2}}}, "run_times": ["search of many r²SCAN relaxations, four at a time, in the small cell, 9 runs (64 atoms): 462 to 1,798 s each on 16 vCPUs (AMD EPYC).", "r²SCAN relaxation, in the main cell, 10 runs: 5 to 8 s each on one H100.", "HSE06 band edges, in the primitive cell (2 atoms): 12 s on 32 vCPUs (AMD EPYC).", "r²SCAN band edges, in the primitive cell, 2 runs (2 atoms): 7 to 19 s each on 32 vCPUs (AMD EPYC).", "HSE06 relaxation, in the main cell, 4 runs: 10 to 27 s each on one H100.", "r²SCAN single point, in the main cell on 2×2×2 k-points, 8 runs: 7 to 14 s each on one H100.", "r²SCAN single point, in the main cell, 3 runs: 4 to 7 s each on one H100.", "r²SCAN relaxation, in the large cell, 3 runs: 13 to 26 s each on one H100."]}